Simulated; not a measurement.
{"formula": "Cu2GeO3", "space_group": "Cc", "property": "Seebeck coefficient against doping and temperature", "of": {"carriers": "electrons"}, "method": {"name": "Boltzmann equation at a constant relaxation time, on HSE06's bands with spin–orbit coupling, as our own script fitted them to its levels and r²SCAN's", "program": "The DFT code and BoltzTraP2 26.3.1", "known_error": "In our tests on 16 doped crystals with gaps under 1 eV in r²SCAN, it missed 66 measured coefficients by 20 μV/K in the median, and nine in ten by under 70."}, "notes": ["BoltzTraP2 interpolated the bands from 218 k-points that symmetry leaves distinct, and misses further points near the edges by about 2 meV.", "Each mass is that of one parabolic band with as many electrons and the same conductivity or Seebeck coefficient.", "The values without an axis are for grains of all orientations side by side. In so low a symmetry the axes are the conductivity's principal ones, which are found anew at each doping and temperature.", "While one sign of carrier conducts, the coefficient depends on how the relaxation time changes with energy, and not on its length. The second set of values has scattering in proportion to the density of states, which in doped crystals missed measurements by more, nearly always falling short, and sometimes had the wrong sign.", "The highest power factor is sought among the dopings of 10¹⁷ to 10²¹ per cm³ that give the coefficient the carriers' own sign, and leave the Fermi level within 0.5 eV of the gap.", "Doping only moves the Fermi level in the static crystal's bands, which is crude at 10²¹ per cm³. Phonon drag and polarons are left out, and whether the crystal can be so doped or so heated isn't calculated.", "The remaining notes are on the crystal's structure and ground state.", "r²SCAN binds monovalent Cu in oxides too weakly against divalent Cu and the metal, by about 0.1 eV for each Cu atom in our test against measurement. So it makes Cu₂O unstable against CuO and Cu, though the real one is stable.", "r²SCAN puts Cu's and Ag's filled d levels too high, so such a compound's gap is typically 0.8 to 1.5 eV too narrow, and can close."], "caution": "Some of these results are doubtful; see the notes after them.", "structure": {"cell": {"a": 5.486, "b": 10.647, "c": 5.364, "beta": 107.81}, "sites": [["Cu", "4a", 0, 0.1282, 0], ["Cu", "4a", 0.1721, 0.197, 0.6086], ["Ge", "4a", 0.556, 0.0827, 0.4561], ["O", "4a", 0.1832, 0.4618, 0.2957], ["O", "4a", 0.2072, 0.2769, 0.9268], ["O", "4a", 0.2228, 0.0807, 0.3657]], "relaxed_in": "r²SCAN", "starting_structure": "a calculated one from the Open Quantum Materials Database"}, "values": {"net_doping_per_cm3": [1e+18, 1e+19, 1e+20, 1e+21], "seebeck_coefficient_microvolt_per_K": {"300 K": [-419, -227, -76, null], "600 K": [-508, -312, -135, null], "900 K": [-562, -365, -179, null]}, "seebeck_coefficient_with_scattering_by_density_of_states_microvolt_per_K": {"300 K": [-373, -185, -50, null], "600 K": [-461, -266, -98, null], "900 K": [-513, -317, -136, null]}, "seebeck_coefficient_by_axis_microvolt_per_K": {"best conducting": {"300 K": [-418, -226, -75, null], "600 K": [-507, -311, -134, null], "900 K": [-560, -363, -177, null]}, "second": {"300 K": [-419, -226, -75, null], "600 K": [-508, -312, -134, null], "900 K": [-561, -364, -178, null]}, "third": {"300 K": [-422, -229, -78, null], "600 K": [-512, -316, -138, null], "900 K": [-566, -369, -182, null]}}, "conductivity_over_relaxation_time_1e18_per_ohm_m_s": {"300 K": [0.051, 0.51, 4.9, null], "600 K": [0.05, 0.5, 4.8, null], "900 K": [0.049, 0.48, 4.7, null]}, "conductivity_over_relaxation_time_by_axis_1e18_per_ohm_m_s": {"best conducting": {"300 K": [0.066, 0.66, 6.3, null], "600 K": [0.064, 0.64, 6.2, null], "900 K": [0.062, 0.62, 6.0, null]}, "second": {"300 K": [0.051, 0.51, 4.9, null], "600 K": [0.049, 0.49, 4.8, null], "900 K": [0.048, 0.48, 4.7, null]}, "third": {"300 K": [0.036, 0.36, 3.6, null], "600 K": [0.036, 0.36, 3.6, null], "900 K": [0.036, 0.36, 3.6, null]}}, "undoped_seebeck_coefficient_microvolt_per_K": {"900 K": -719}, "undoped_seebeck_coefficient_with_scattering_by_density_of_states_microvolt_per_K": {"900 K": -856}, "undoped_seebeck_coefficient_by_axis_microvolt_per_K": {"best conducting": {"900 K": -697}, "second": {"900 K": -896}, "third": {"900 K": -559}}, "undoped_conductivity_over_relaxation_time_1e18_per_ohm_m_s": {"900 K": 0.00091}, "undoped_conductivity_over_relaxation_time_by_axis_1e18_per_ohm_m_s": {"best conducting": {"900 K": 0.0012}, "second": {"900 K": 0.00082}, "third": {"900 K": 0.00074}}, "undoped_carriers_of_each_sign_per_cm3": {"900 K": 1.7e+16}, "fermi_level_above_the_conduction_band_bottom_eV": {"300 K": [-0.06, 0.01, 0.13, null], "600 K": [-0.18, -0.05, 0.12, null], "900 K": [-0.31, -0.13, 0.09, null]}, "conductivity_mass_in_electron_masses": {"300 K": [0.55, 0.55, 0.57, null], "600 K": [0.57, 0.57, 0.58, null], "900 K": [0.58, 0.58, 0.59, null]}, "seebeck_mass_in_electron_masses": {"300 K": [0.56, 0.56, 0.56, null], "600 K": [0.56, 0.56, 0.57, null], "900 K": [0.57, 0.57, 0.57, null]}, "highest_power_factor_over_relaxation_time_1e10_W_per_m_K2_s": {"300 K": 3.2, "600 K": 8.8, "900 K": 16}, "doping_at_that_power_factor_per_cm3": {"300 K": 4e+19, "600 K": 1e+20, "900 K": 2e+20}, "seebeck_coefficient_at_that_power_factor_microvolt_per_K": {"300 K": -133, "600 K": -133, "900 K": -134}, "gap_of_these_bands_eV": 1.53}, "ground_state": {"method": "r²SCAN", "program": "dft", "energy_above_hull_meV_per_atom": 182, "magnetic_order": "none"}, "notes_on_the_results": {"notes": ["The bands are r²SCAN's, corrected by a fit to HSE06's own levels at 52 k-points. Near the edges the fit misses a point that is left out of it by about 15 meV, on average.", "The bands have a gap of 1.53 eV, against a gap of 0.32 eV in r²SCAN with spin–orbit coupling.", "Within 0.3 eV of their bottom, the conduction bands have minima at Γ (one valley). Near the valence band's top the fit misses one of HSE06's own levels by 79 meV.", "The undoped values hang on the gap, and the coefficient above all on the assumption that electrons and holes have the same relaxation time. At 900 K they hold only for a perfect crystal, since a real one's defects can outnumber so few carriers. At 900 K the coefficient can be tens of μV/K off, since the sums count no state over 18 kT from the Fermi level. At 300 and 600 K the gap is too wide for the sums to give them.", "A null Seebeck coefficient at one doping is where the Fermi level would lie over 0.5 eV beyond the gap, which wasn't calculated.", "The remaining notes are on the crystal's structure and ground state.", "The crystal's relaxation moved far from the starting structure.", "Another structure of this formula, one built by analogy in space group P2_12_12_1, lies 12 meV per atom below the crystal."]}, "run_times": {"this_property": ["r²SCAN+SOC single point with band energies, 6 runs (12 atoms, 135 k-points): from 18 s (bands at 10 k-points) to 42 s (bands at 63 k-points) on 16 vCPUs, summing to 3.1 min.", "Gaussian-process model of a hybrid's correction to the bands, 4 runs: 2 to 5 s each on 4 vCPUs (Intel Xeon), summing to 11 s.", "HSE06+SOC single point with band energies, 3 runs (12 atoms, 3×3×3 k-mesh, light settings): from 2.5 min (bands at 12 k-points) to 4.1 min (bands at 18 k-points) on 16 vCPUs, summing to 9.1 min.", "BoltzTraP2, band interpolation and Boltzmann transport (12 atoms, 18 bands, 218 irreducible k-points): 16 s on 4 vCPUs (Intel Xeon).", "BoltzTraP2, band interpolation and search for valleys (12 atoms, 18 bands, 218 irreducible k-points): 4 s on 4 vCPUs (Intel Xeon).", "Together these used 3.3 vCPU-hours."]}}